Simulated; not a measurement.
{"title": "On MgF₂(110), one Mg atom takes 1 Br in exchange for the surface's halide", "sort": "ligand exchange", "process": "A model of a step in thermal atomic layer etching. Materials and reagents are varied systematically, so this pair needn't be a known or workable etch.", "surface": "MgF₂(110). The reacting atom is one of the top Mg atoms, chosen for its low coordination. It starts with 5 F as neighbours, of which no F is terminal.", "notation": "Each energy is that of its equation's right side less the left, so it's negative where energy is released. What isn't in square brackets is a gas.", "series": [{"series": "On fluorides and fluorinated surfaces, a metal atom takes 1 Br in exchange for the surface's halide", "what_changes": "the surface", "here": "MgF₂(110)"}, {"series": "On the (110) face of a rutile difluoride, a metal atom takes 1 Br in exchange for the surface's halide", "what_changes": "the compound", "here": "MgF₂"}, {"series": "On MgF₂(110), one Mg atom takes 1 of an anionic ligand in exchange for the surface's halide", "what_changes": "the ligand", "here": "Br"}, {"series": "On MgF₂(110), one Mg atom takes one Br after another", "what_changes": "their number", "here": 1}], "method": {"slab": "The slab was cut from the crystal, at r²SCAN+rVV10's lattice, as a stoichiometric and nonpolar one whose ending the learned potential PET-MAD chose. Both its sides were relaxed in r²SCAN+rVV10 before its lowest atoms were held. For this record DFT relaxed all but the 40 held atoms of the slab's 144 (Mg₄₈F₉₆), in a periodic cell of 13.02 by 13.78 Å at 62° (1.58 nm²) that is 30 Å high.", "dft": "Plane-wave PAW DFT in our DFT code, with a cutoff of 570 eV (around which the plane waves fade out), the Γ point alone, Gaussian smearing of 0.02 eV and a dipole correction. Each gas is one molecule in a box, at the same cutoff. Structures were converged on r²SCAN+rVV10's own forces, to 0.03 eV/Å unless a doubt says otherwise, by our optimiser, in which a learned potential only chooses the next point. Each energy is then a single point with a search for lower electronic states, magnetic ones included. The values in HSE06-D3(BJ), rev-vdW-DF2, RPBE and ωB97M-V are such single points on r²SCAN+rVV10's structures, and not those methods' own minima or saddles. RPBE has no dispersion term, so can put a state that dispersion binds, as it does a large adsorbed molecule, far too high.", "search": "Each changed surface was searched with the potential PET-MAD-S 1.6, learned from r²SCAN without spin, with D3(BJ) added, in 144 to 528 relaxations from random starts, short hot dynamics, ligands placed anew and hops of anions. Only forms in which every ligand is whole and bonded to the reacting atom, and no other metal atom has moved by over 1.6 Å, were counted. Those counts include a deeper search, from new starts and with more moves of anions, for the surface without its Mg atom and 2 F. The vacancy was also searched without the limit on moves. Molecules' shapes and spins were searched with the learned potential OrbMol-v2. DFT relaxed the lowest one or few of each, and its own lowest is given. A lower form may exist.", "crystal": "The bulk crystal is MgF₂ in the space group P4_2/mnm, relaxed in r²SCAN+rVV10, with a 5×5×7 mesh of k-points."}, "known_errors": ["This sort missed our check against the temperatures at which chlorosilanes and TiCl₄ begin to etch fluoride powders, which tests only an order. Over 17 cases, the energy of an atom's whole removal from one flat face in r²SCAN+rVV10 put 28 of 38 like pairs (74%) in the measured order, where the mark was 75% and chance gives 50%. Those cases rest on seven slabs, and no other ligand or sort of surface was tested.", "A search with twice the effort and another seed led DFT to a form of one of the changed surfaces over 0.1 eV lower in 11 of 46 repeated cases (by up to 1.33 eV). Those repeats were made without any deeper search. On halides, slabs with 1.5 to 2.1 times the atoms changed 12 cases' energies by 0.076 eV on average (2.1% of their mean size), and by at most 0.22. VASP, on the same structures and where it found the same total moments, changed 26 cases' energies by 0.035 eV on average (1.3% of their mean size), and by at most 0.18. A finer k-mesh changed 24 cases' energies by 0.007 eV on average (0.2% of their mean size), and by at most 0.08.", "With two or more ligands on the atom, one search alone can miss a far lower form. ", "Molecules and crystals passed our check of the changes between like cases, against measured or tabulated enthalpies, which include the vibrations that these energies lack. r²SCAN+rVV10's mean errors, with their shares of the enthalpies' mean size, were 0.17 eV (5%) for 19 sublimations of halides, 0.10 eV (9%) for 13 gaseous dimers and adducts, 0.31 eV (33%) for 9 gas reactions that each exchange two to four F for Cl (half of it from InF₃ alone) and 0.33 eV (35%) for 4 reactions that form gaseous acetylacetonates. In the first two groups its values mostly lie above the enthalpies. On r²SCAN+rVV10's structures the four shares were 4, 8, 50 and 52% in HSE06-D3(BJ); 11, 10, 39 and 46% in rev-vdW-DF2; 43, 42, 41 and 53% in RPBE; 4, 5, 35 and 24% in ωB97M-V.", "Energies are electronic ones, extrapolated to no smearing, with no zero-point, thermal or entropy terms and no spin–orbit coupling. They hold for this slab and coverage, and the slab's size wasn't varied for this case.", "These are differences between minima. No barrier was calculated, nor any decomposition of the ligands, and each gas is the one written molecule, though some would condense or form larger ones."], "values": [{"quantity": "energy to take up the last ligand from its acid", "definition": "[the starting surface] + HBr → [the surface with 1 Br on its Mg atom and 1 F fewer] + HF", "eV": {"r²SCAN+rVV10": 0.97, "HSE06-D3(BJ)": 0.78, "RPBE": 1.27, "ωB97M-V": 0.92}}, {"quantity": "energy for the atom to leave with its ligands", "definition": "[the surface with 1 Br on its Mg atom and 1 F fewer] → [the surface without its Mg atom and 2 F] + MgFBr", "eV": {"r²SCAN+rVV10": 4.93, "HSE06-D3(BJ)": 4.8, "rev-vdW-DF2": 4.16, "RPBE": 2.83, "ωB97M-V": 4.72}, "agreement": "The 4 methods with dispersion agree on the sign, and span 0.77 eV, or 16% of r²SCAN+rVV10's value. RPBE, without dispersion, has the same sign as r²SCAN+rVV10."}, {"quantity": "energy for the atom to leave as its plain halide", "definition": "[the starting surface] → [the surface without its Mg atom and 2 F] + MgF₂", "eV": {"r²SCAN+rVV10": 6.21, "HSE06-D3(BJ)": 5.95, "rev-vdW-DF2": 5.42, "RPBE": 4.37, "ωB97M-V": 5.95}, "agreement": "The 4 methods with dispersion agree on the sign, and span 0.79 eV, or 13% of r²SCAN+rVV10's value. RPBE, without dispersion, has the same sign as r²SCAN+rVV10."}, {"quantity": "energy of the whole removal from this site", "definition": "[the starting surface] + HBr → [the surface without its Mg atom and 2 F] + MgFBr + HF", "eV": {"r²SCAN+rVV10": 5.9, "HSE06-D3(BJ)": 5.57, "rev-vdW-DF2": 5.2, "RPBE": 4.1, "ωB97M-V": 5.64}, "agreement": "The 4 methods with dispersion agree on the sign, and span 0.70 eV, or 12% of r²SCAN+rVV10's value. RPBE, without dispersion, has the same sign as r²SCAN+rVV10."}, {"quantity": "energy of the vacancy's healing", "definition": "[the surface without its Mg atom and 2 F] → [the surface without its Mg atom and 2 F, with its other metal atoms free to change sites]", "eV": {"HSE06-D3(BJ)": -0.99, "rev-vdW-DF2": -1.0, "RPBE": -0.99, "ωB97M-V": -1.03}}, {"quantity": "energy of the whole removal from the bulk crystal", "definition": "[one Mg atom's share of the bulk crystal] + HBr → MgFBr + HF", "eV": {"r²SCAN+rVV10": 4.06, "HSE06-D3(BJ)": 3.86, "rev-vdW-DF2": 3.6, "RPBE": 2.77, "ωB97M-V": 3.87}, "agreement": "The 4 methods with dispersion agree on the sign, and span 0.46 eV, or 11% of r²SCAN+rVV10's value. RPBE, without dispersion, has the same sign as r²SCAN+rVV10."}, {"quantity": "energy to take up the last ligand from another reagent", "definition": "[the starting surface] + SiBr₄ → [the surface with 1 Br on its Mg atom and 1 F fewer] + SiFBr₃", "eV": {"r²SCAN+rVV10": 0.42, "HSE06-D3(BJ)": 0.37, "rev-vdW-DF2": 0.56, "RPBE": 0.81, "ωB97M-V": 0.38}, "agreement": "The 4 methods with dispersion agree on the sign, and span 0.19 eV, or 45% of r²SCAN+rVV10's value. RPBE, without dispersion, has the same sign as r²SCAN+rVV10."}, {"quantity": "energy of the whole removal from this site by that reagent", "definition": "[the starting surface] + SiBr₄ → [the surface without its Mg atom and 2 F] + MgFBr + SiFBr₃", "eV": {"r²SCAN+rVV10": 5.35, "HSE06-D3(BJ)": 5.17, "rev-vdW-DF2": 4.72, "RPBE": 3.65, "ωB97M-V": 5.11}, "agreement": "The 4 methods with dispersion agree on the sign, and span 0.63 eV, or 12% of r²SCAN+rVV10's value. RPBE, without dispersion, has the same sign as r²SCAN+rVV10."}], "notes": ["In the search for the surface with 1 Br on its Mg atom and 1 F fewer, the learned potential met a form 0.61 eV below its own lowest, in which a ligand was no longer bonded to the reacting atom, and which DFT didn't calculate. That form was passed over, so the state may be metastable.", "The energies of leaving and removal are to the vacancy at the atom's own site. Adding the energy of healing gives them once its neighbours have moved."], "states": {"about": "All of these are r²SCAN+rVV10's, unless a key names another method. An atom's number is its place in the cell, and a bonded neighbour is any atom within about 1.3 times the sum of the covalent radii. A slab's gap and edges are those of the whole thin slab at its k-points, surface states and underside included, so they aren't the material's own. Where a molecule has no bound empty level, its LUMO is a state of its box. The dipole is the whole cell's, and is positive where its positive end is on top. Numbers differ from state to state. Positions are those of the reacting atom, its ligands and their bonded neighbours, or of the atoms around a vacancy, with the vacuum along +z.", "each": [{"state": "the starting surface", "formula": "Mg₄₈F₉₆", "bonded_neighbours_Å": {"Mg47": "F111 1.91, F96 1.96, F128 1.96, F121 1.96, F118 1.96"}, "bonds_that_tie_it_to_the_surface_Å": {"Mg47": [1.91, 1.96, 1.96, 1.96, 1.96]}, "bader_charges_e": {"Mg47": 1.8}, "gap_eV": {"r²SCAN+rVV10": 6.8, "HSE06-D3(BJ)": 8.13}, "band_edges_from_the_vacuum_eV": {"r²SCAN+rVV10": {"highest_filled": -9.19, "lowest_empty": -2.39}, "HSE06-D3(BJ)": {"highest_filled": -10.33, "lowest_empty": -2.2}}, "dipole_e_Å": 0.01, "positions_Å": "Mg47 3.25 3.04 13.72; F96 2.03 4.55 13.90; F111 3.25 3.04 11.81; F118 4.48 1.52 13.90; F121 4.49 4.55 13.90; F128 2.03 1.52 13.91"}, {"state": "the surface with 1 Br on its Mg atom and 1 F fewer", "formula": "Mg₄₈BrF₉₅", "other_starts_relaxed_by_dft_lie_higher_by_eV": [0.02, 0.11, 0.11], "bonded_neighbours_Å": {"Mg47": "F121 1.91, F111 1.94, F118 1.97, F96 2.01, Br144 2.53"}, "bonds_that_tie_it_to_the_surface_Å": {"Mg47": [1.91, 1.94, 1.97, 2.01]}, "ligands'_bonds_to_metal_atoms_Å": ["Br: Br144–Mg20 2.78, Br144–Mg46 2.53, Br144–Mg47 2.53"], "rise_from_its_starting_place_Å": 0.04, "bader_charges_e": {"Mg47": 1.78, "Br144": -0.81}, "gap_eV": {"r²SCAN+rVV10": 5.95, "HSE06-D3(BJ)": 6.81}, "band_edges_from_the_vacuum_eV": {"r²SCAN+rVV10": {"highest_filled": -8.39, "lowest_empty": -2.44}, "HSE06-D3(BJ)": {"highest_filled": -9.06, "lowest_empty": -2.25}}, "dipole_e_Å": -0.04, "positions_Å": "Mg20 -0.10 1.52 13.99; Mg46 3.49 -0.07 13.76; Mg47 3.47 3.11 13.76; F96 2.10 4.56 13.95; F111 3.19 3.05 11.84; F118 4.59 1.52 13.46; F121 4.57 4.67 13.79; Br144 2.33 1.52 15.35"}, {"state": "HBr", "formula": "HBr", "bonded_neighbours_Å": {"H1": "Br2 1.42"}, "bader_charges_e": {"H1": 0.13, "Br2": -0.13}}, {"state": "HF", "formula": "HF", "bonded_neighbours_Å": {"H1": "F2 0.92"}, "bader_charges_e": {"H1": 0.72, "F2": -0.72}}, {"state": "the surface without its Mg atom and 2 F", "formula": "Mg₄₇F₉₄", "other_starts_relaxed_by_dft_lie_higher_by_eV": [0.09, 0.3], "bonded_neighbours_Å": {"F109": "Mg31 1.88, Mg29 1.89", "F94": "Mg47 1.87, Mg22 1.88", "F116": "Mg46 1.85, Mg34 1.88", "F125": "Mg20 1.86, Mg46 1.88", "Mg47": "F94 1.87, F131 1.89, F112 1.94, F97 2.03, F121 2.07", "Mg36": "F130 1.87, F131 1.88, F117 1.92, F119 2.04, F118 2.06", "Mg22": "F94 1.88, F127 1.89, F96 1.94, F126 1.98, F95 2.09", "Mg20": "F125 1.86, F133 1.90, F124 1.94, F126 1.99, F93 2.02"}, "gap_eV": {"r²SCAN+rVV10": 6.23, "HSE06-D3(BJ)": 7.53}, "dipole_e_Å": 0.28, "positions_Å": "Mg20 -0.02 1.34 13.72; Mg22 0.05 4.73 13.71; Mg36 6.48 4.38 13.76; Mg47 3.29 5.99 13.79; F94 1.91 4.73 13.98; F109 3.29 3.06 11.81; F116 4.62 1.34 13.96; F125 1.82 1.34 13.99"}, {"state": "MgFBr", "formula": "MgBrF", "bonded_neighbours_Å": {"Mg1": "F2 1.74, Br3 2.31"}, "bader_charges_e": {"Mg1": 1.72, "F2": -0.89, "Br3": -0.83}, "homo_lumo_gap_eV": {"r²SCAN+rVV10": 5.49, "HSE06-D3(BJ)": 5.9}, "positions_Å": "Mg1 8.07 7.99 7.72; F2 8.45 7.93 6.03; Br3 7.56 8.07 9.98"}, {"state": "MgF₂", "formula": "MgF₂", "bonded_neighbours_Å": {"Mg1": "F3 1.74, F2 1.74"}, "bader_charges_e": {"Mg1": 1.78, "F3": -0.89}}, {"state": "the surface without its Mg atom and 2 F, with its other metal atoms free to change sites", "formula": "Mg₄₇F₉₄", "bonded_neighbours_Å": {"Mg22": "F95 1.91, F110 1.92, F120 1.97, F117 1.98, F127 1.99", "F110": "Mg22 1.92, Mg29 1.98, Mg31 1.99", "F117": "Mg46 1.95, Mg22 1.98, Mg34 2.05", "F95": "Mg22 1.91, Mg47 1.91", "F127": "Mg46 1.99, Mg22 1.99, Mg20 2.01", "F120": "Mg22 1.97, Mg47 1.97, Mg36 1.98", "Mg20": "F94 1.87, F133 1.90, F126 1.96, F93 2.01, F127 2.01", "Mg24": "F97 1.87, F128 1.90, F100 1.96, F99 2.01, F98 2.01"}, "gap_eV": {"r²SCAN+rVV10": 6.66, "HSE06-D3(BJ)": 7.96}, "dipole_e_Å": 0.46}, {"state": "SiBr₄", "formula": "SiBr₄", "bonded_neighbours_Å": {"Si1": "Br4 2.19, Br3 2.19, Br5 2.19, Br2 2.19"}, "bader_charges_e": {"Si1": 2.72, "Br5": -0.68}}, {"state": "SiFBr₃", "formula": "SiBr₃F", "bonded_neighbours_Å": {"Si1": "F2 1.58, Br3 2.18, Br4 2.18, Br5 2.18"}, "bader_charges_e": {"Si1": 2.94, "F2": -0.86, "Br5": -0.69}}]}, "run_times": ["r²SCAN+rVV10 relaxation in our DFT code, with the learned potential PET-MAD choosing the steps, 9 runs (141 to 144 atoms): 34 to 110 s each on 16 vCPUs (AMD EPYC, Intel Xeon).", "r²SCAN+rVV10 single point in our DFT code, with a search for lower electronic states, 9 runs (141 to 144 atoms): 56 to 182 s each on 16 vCPUs (AMD EPYC, AMD EPYC 9755, Intel Xeon).", "search for low forms with the learned potential PET-MAD and D3(BJ), 5 runs (141 to 144 atoms): 1,607 to 3,923 s each on 16 vCPUs (AMD EPYC, Intel Xeon).", "search for low forms with the learned potential PET-MAD and D3(BJ) (144 atoms): 3,133 s on 32 vCPUs (AMD EPYC).", "rev-vdW-DF2 single point in our DFT code, with a search for lower electronic states, 4 runs (141 to 144 atoms): 37 to 99 s each on 16 vCPUs (AMD EPYC, Intel Xeon 6975P-C).", "RPBE single point in our DFT code, with a search for lower electronic states, 4 runs (141 to 144 atoms): 31 to 103 s each on 16 vCPUs (AMD EPYC, Intel Xeon).", "HSE06-D3(BJ) single point in our DFT code, with a search for lower electronic states (144 atoms): 17 s on one H100.", "ωB97M-V single point in our DFT code, with a search for lower electronic states, 3 runs (141 to 144 atoms): 32 to 34 s each on one H200.", "HSE06-D3(BJ) single point in our DFT code, with a search for lower electronic states (144 atoms): 653 s on 16 vCPUs (Intel Xeon).", "ωB97M-V single point in our DFT code, with a search for lower electronic states (144 atoms): 1,499 s on 16 vCPUs (Intel Xeon).", "search for a molecule's low forms with the learned potential OrbMol-v2, 6 runs (2 to 5 atoms): 9 to 19 s each on 8 vCPUs (AMD EPYC, Intel Xeon).", "r²SCAN+rVV10 relaxation of a molecule in our DFT code, with the learned potential OrbMol-v2 choosing the steps, 6 runs (2 to 5 atoms): 12 to 33 s each on 16 vCPUs (AMD EPYC, Intel Xeon).", "r²SCAN+rVV10 single point of a molecule in our DFT code, with a search for lower electronic states, 6 runs (2 to 5 atoms): 31 to 49 s each on 8 vCPUs (AMD EPYC).", "rev-vdW-DF2 single point of a molecule in our DFT code, with a search for lower electronic states, 6 runs (2 to 5 atoms): 17 to 27 s each on 8 vCPUs (AMD EPYC).", "RPBE single point of a molecule in our DFT code, with a search for lower electronic states, 6 runs (2 to 5 atoms): 9 to 14 s each on 8 vCPUs (AMD EPYC).", "HSE06-D3(BJ) single point of a molecule in our DFT code, with a search for lower electronic states, 4 runs (2 to 3 atoms): 19 to 32 s each on 8 vCPUs (AMD EPYC).", "ωB97M-V single point of a molecule in our DFT code, with a search for lower electronic states, 4 runs (2 to 3 atoms): 59 to 74 s each on 8 vCPUs (AMD EPYC).", "HSE06-D3(BJ) single point in our DFT code, with a search for lower electronic states, 2 runs (141 atoms): 14 to 17 s each on one H200.", "HSE06-D3(BJ) single point of a molecule in our DFT code, with a search for lower electronic states, 2 runs (5 atoms): 11 s each on one H200.", "ωB97M-V single point of a molecule in our DFT code, with a search for lower electronic states (5 atoms): 17 s on one H100.", "ωB97M-V single point of a molecule in our DFT code, with a search for lower electronic states (5 atoms): 17 s on one H200.", "r²SCAN+rVV10 single point of the bulk crystal in our DFT code, with a search for lower electronic states (6 atoms): 4 s on 16 vCPUs (AMD EPYC).", "rev-vdW-DF2 single point of the bulk crystal in our DFT code, with a search for lower electronic states (6 atoms): 4 s on 16 vCPUs (AMD EPYC).", "RPBE single point of the bulk crystal in our DFT code, with a search for lower electronic states (6 atoms): 3 s on 16 vCPUs (AMD EPYC).", "HSE06-D3(BJ) single point of the bulk crystal in our DFT code, with a search for lower electronic states (6 atoms): 53 s on 16 vCPUs (AMD EPYC).", "ωB97M-V single point of the bulk crystal in our DFT code, with a search for lower electronic states (6 atoms): 18 s on one H200."]}